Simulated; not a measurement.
{"formula": "CoC2N4H2", "space_group": "Pnnm", "property": "magnetic ordering temperature, exchange couplings and magnons", "method": {"name": "r²SCAN fit to collinear orders' energies, with a classical Monte Carlo", "program": "The DFT code and UppASD 6.0.2", "known_error": "On insulators in our tests, it came within a quarter of the measured ordering temperature for 8 of 17, and was mostly too high."}, "notes": ["The couplings are from the energies of collinear orders, with the relaxed crystal held. 17 runs were made, in cells of up to 54 atoms. The k-meshes have 120 to 360 points.", "The Curie–Weiss temperature is much rougher than an ordering temperature, and can have the wrong sign where couplings compete.", "A coupling's neighbours are the number of such pairs that an atom of its first site has, on average.", "With the same couplings, quantum spins S would have mean-field and Curie–Weiss temperatures (S + 1)/S times as large as these classical ones.", "The remaining notes are on the crystal's structure and ground state.", "r²SCAN can choose the wrong magnetic order, or give one to a crystal that really has none."], "caution": "The crystal's structure or ground state is in some doubt; see the notes after the results.", "structure": {"cell": {"a": 6.581, "b": 8.629, "c": 3.261}, "sites": [["Co", "2a", 0, 0, 0], ["C", "4g", 0.1692, 0.3457, 0], ["N", "4g", 0.0766, 0.2299, 0], ["N", "4g", 0.2823, 0.469, 0], ["H", "4g", 0.1994, 0.5688, 0]], "relaxed_in": "r²SCAN", "starting_structure": "a calculated one from the Materials Project"}, "values": {"curie_temperature_K": 29, "mean_field_temperature_K": 40, "curie_weiss_temperature_K": 40, "model_keeps_the_order": true, "magnon_bandwidth_meV": 12, "spin_wave_stiffness_meV_Å2": 21, "exchange_stiffness_pJ_per_m": 0.28, "mean_spins_with_what_they_induce_μB": {"Co": 3.0}, "chief_couplings": [{"pair": "Co–Co", "distance_Å": 3.26, "neighbours": 2, "J_meV": 2.55}, {"pair": "Co–Co", "distance_Å": 5.67, "neighbours": 8, "J_meV": 0.76}, {"pair": "Co–Co", "distance_Å": 6.52, "neighbours": 2, "J_meV": -0.52}, {"pair": "Co–Co", "distance_Å": 6.58, "neighbours": 2, "J_meV": 0.03}, {"pair": "Co–Co", "distance_Å": 7.34, "neighbours": 4, "J_meV": 0.07}]}, "ground_state": {"method": "r²SCAN", "program": "dft", "energy_above_hull_meV_per_atom": 173, "magnetic_order": "ferromagnetic"}, "notes_on_the_results": {"notes": ["They are fitted to E = −Σ J e·e over pairs of unit vectors, so a positive J favours parallel spins. There are 6 couplings, out to 7.3 Å, which take in those of longer bonds. Of the couplings, 1 is too small to tell from none, and taken as none. The fit misses the energies by 0.01 meV per spin, where those energies span 8.4 meV per spin.", "All of one atom's couplings add up to: Co +10.4 meV.", "In the model this order is stable against every small turn, so no spiral, canting or other order lies lower.", "The magnons are from linear spin-wave theory without anisotropy. Their stiffness is the geometric mean of three principal values that run from 9.6 to 37 meV Å².", "The remaining notes are on the crystal's structure and ground state.", "Without a U, the gap in r²SCAN of a compound with moments on an open d shell can be several times too narrow."]}, "run_times": {"this_property": ["r²SCAN single point, 14 runs (spin-polarised): from 51 s (18 atoms, 360 k-points) to 5.9 min (54 atoms, 120 k-points) on 4 vCPUs (Intel Xeon), summing to 44 min.", "r²SCAN single point, 3 runs (54 atoms, 120 k-points, spin-polarised): 77 s to 5.1 min each on 16 vCPUs (Intel Xeon), summing to 8.2 min.", "UppASD, classical Heisenberg Monte Carlo temperature scan with the model's ground state and spin waves (2 spins and 18 couplings per cell, supercells of some thousands of spins): 20 s on 16 vCPUs (AMD EPYC).", "Together these used 5.2 vCPU-hours."]}}